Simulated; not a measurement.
{"formula": "CsB3O3F2(OH)2", "space_group": "P2_1/c", "property": "effective masses", "method": {"name": "r²SCAN without spin–orbit coupling or phonons, as the bare bands' conductivity masses, averaged over each edge's carriers at 300 K", "program": "The DFT code and BoltzTraP2 26.3.1", "known_error": "We have no test on bands as narrow as its holes', whose masses depend strongly on the functional, and whose real carriers often hop as small polarons, while in our tests the electrons' masses of 12 semiconductors were 8% off HSE06's."}, "notes": ["A carrier's mass is the harmonic mean over directions.", "The distance to the next band is the least at one k-point, among the states within 0.1 eV of the edge.", "Values are capped at 50 mₑ. A heavier mass is only rough, and the interpolation's noise can make it far too light.", "The remaining notes are on the crystal's structure and ground state.", "The gap in r²SCAN is typically 20 to 30% too narrow, by our tests."], "values": {"electron_mass_mₑ": 0.58, "electron_masses_by_direction_mₑ": {"at 6° from c": 0.52, "along b": 0.58, "at 6° from the normal to the bc plane": 0.65}, "electron_density_of_states_mass_mₑ": 0.57, "effective_density_of_conduction_states_at_300_K_per_cm3": 1.1e+19, "conduction_bottom_at": "Γ", "distance_to_the_next_conduction_band_eV": 0.53, "hole_mass_mₑ": 9.1, "hole_masses_by_direction_mₑ": {"along b": 3.4, "along c": 32, "normal to the bc plane": "over 50"}, "hole_density_of_states_mass_mₑ": 11, "effective_density_of_valence_states_at_300_K_per_cm3": 9.1e+20, "valence_top_at": "Γ", "distance_to_the_next_valence_band_eV": 0.0}, "structure": {"cell": {"a": 7.523, "b": 5.866, "c": 15.532, "beta": 99.46}, "sites": [["Cs", "4e", 0.0872, 0.2129, 0.1157], ["H", "4e", 0.3394, 0.5449, 0.4846], ["H", "4e", 0.3606, 0.616, 0.2903], ["B", "4e", 0.2269, 0.222, 0.3686], ["B", "4e", 0.4295, 0.5846, 0.8411], ["B", "4e", 0.4504, 0.723, 0.0666], ["O", "4e", 0.261, 0.005, 0.331], ["O", "4e", 0.3054, 0.6795, 0.5163], ["O", "4e", 0.3795, 0.1922, 0.9301], ["O", "4e", 0.423, 0.5296, 0.1131], ["O", "4e", 0.4669, 0.7072, 0.3092], ["F", "4e", 0.0755, 0.2077, 0.4114], ["F", "4e", 0.1822, 0.1104, 0.8008]], "relaxed_in": "r²SCAN", "starting_structure": "a measured one from the Crystallography Open Database"}, "ground_state": {"method": "r²SCAN", "program": "dft", "energy_above_hull_meV_per_atom": 0, "magnetic_order": "none"}, "notes_on_the_results": {"notes": ["Holes, whose edge lies at Γ: 3.36 mₑ along b, 32.2 along c and 560 normal to the bc plane, with a harmonic mean of 9.08. Their density-of-states mass, with all bands and valleys, is 10.9 mₑ. At the edge's own wavevector, the next band lies 0.02 eV lower. Among the states within 0.1 eV of the edge, that vertical distance falls to zero."]}, "run_times": {"this_property": ["r²SCAN single point with band energies, 6 runs (52 atoms, 18 k-points): from 18 s (bands at 32 k-points) to 1.8 min (bands at 320 k-points) on 16 vCPUs (AMD EPYC), summing to 6.8 min.", "BoltzTraP2, band interpolation and Boltzmann transport (52 atoms, 12 bands, 545 irreducible k-points): 18 s on 4 vCPUs (Intel Xeon).", "Together these used 1.8 vCPU-hours."]}}